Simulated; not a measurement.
{"formula": "ZrS3", "space_group": "P2_1/m", "property": "the optical frequencies, with the atoms that move in each", "method": {"name": "lattice dynamics at Γ, starting from the crystal as relaxed in rev-vdW-DF2", "program": "VASP 6.6.1", "run_in": "rev-vdW-DF2", "as_run": ["VASP calculated the vibrations at Γ from displacements in rev-vdW-DF2, for the relaxed crystal."], "in_general": "The harmonic frequencies at the zone centre of the primitive cell are calculated in the ground state's own method and magnetic order, for a metal or an insulator. They leave out the longitudinal shift, anharmonicity and the rest of the zone, so they can't show that a crystal is stable. Against 15 or more crystals' measurements, r²SCAN's and HSE06's highest frequency was typically 2 or 3% off, more if soft. Our DFT code gives the force constants, or VASP the forces on displaced atoms, from which our own scripts take them. The scripts impose the crystal's symmetry and the acoustic sum rule, and find the modes."}, "notes": ["VASP calculated the vibrations at Γ from displacements in rev-vdW-DF2, for the relaxed crystal."], "structure": {"cell": {"a": 5.133, "b": 3.626, "c": 8.993, "beta": 97.14}, "sites": [["Zr", "2e", 0.2163, 0.25, 0.3448], ["S", "2e", 0.0286, 0.25, 0.829], ["S", "2e", 0.6217, 0.25, 0.833], ["S", "2e", 0.7377, 0.25, 0.4448]], "relaxed_in": "rev-vdW-DF2", "starting_structure": "a calculated one from the Materials Project"}, "values": {"lowest_optical_vibration_at_Γ_in_cm⁻¹": 78, "highest_vibration_at_Γ_without_the_longitudinal_shift_in_cm⁻¹": 504}, "notes_on_the_results": {"notes": ["Optical vibrations at Γ in cm⁻¹, each with the element that has the largest share of its kinetic energy: 78 (81% S), 90 (90% S), 94 (54% Zr), 114 (51% S), 133 (100% S), 139 (100% S), 146 (52% Zr), 212 (100% S), 222 (96% S), 235 (100% S), 236 (58% S), 238 (51% Zr), 267 (77% S), 268 (77% S), 274 (74% S), 298 (59% S), 311 (81% S), 320 (90% S), 340 (72% S), 500 (99% S), 504 (98% S). In a polar crystal these are the transverse frequencies.", "Each element's frequency in cm⁻¹, if one of its atoms moved in every primitive cell, all in step, with the other atoms held, as a root mean square over sites and directions: Zr 198 and S 263. That leaves out the forces between an atom and its own copies, the nearest 3.6 Å away, so an atom that moved alone could be far faster. The root mean square of all the frequencies at Γ, with the three acoustic ones as zero, is 248 cm⁻¹."]}, "run_times": {"this_calculation": ["VASP, rev-vdW-DF2 forces in one displaced cell for Γ phonons, 16 runs (8 atoms, 150 k-points): 84 s to 2.9 min each on 16 vCPUs, summing to 35 min."]}}